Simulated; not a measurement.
{"formula": "Hf3TiN4", "space_group": "Pm-3m", "property": "magnetic ground state among collinear orders", "method": {"name": "r²SCAN", "program": "dft", "known_error": "On metals with no moment on V to Ni or in an f shell in our tests, it told rightly whether a magnet has a net moment or is an antiferromagnet in 4 of 7, gave moments to 7 of 18 that have no magnetic order, and made weak magnets' moments several times too large. Its competing phases and elements may have used one too. Put on one zero, their energies agreed within 0.13 meV per atom in nine of ten, but about one magnetic run in fifty ended in another state."}, "notes": ["The moments are spins alone, and a site's is that within a sphere whose radius is about 0.4 of its atom's shortest bond.", "The values with spin–orbit coupling rest on a further run, with no atom moved and the spins started along c. All the others leave it out."], "caution": "Some of these results are doubtful; see the notes after them.", "structure": {"cell": {"a": 4.469}, "sites": [["Hf", "3c", 0, 0.5, 0.5], ["Ti", "1a", 0, 0, 0], ["N", "1b", 0.5, 0.5, 0.5], ["N", "3d", 0.5, 0, 0]], "relaxed_in": "r²SCAN", "starting_structure": "an ordered model of a disordered alloy, made by putting other elements into a structure from the Materials Project or the Crystallography Open Database and relaxing it with the learned potential PET-OMat"}, "values": {"magnetic_order": "antiferromagnetic", "kind_of_order_is_decided_in_this_method": true, "net_moment_μB_per_formula_unit": 0.0, "site_moments_μB": {"Ti": [0.24, -0.24]}, "with_spin_orbit": {"sizes_of_spin_moments_μB": {"Ti": 0.4}}, "without_it_on_the_same_k_points": {"sizes_of_spin_moments_μB": {"Ti": 0.42}}, "list_of_orders": [{"order": "the ground state's order (spins opposed in 2/3 of the Ti–Ti pairs at 4.47 Å)", "energy_meV_per_magnetic_atom": -8.5}, {"order": "no moments", "energy_meV_per_magnetic_atom": 0}]}, "ground_state": {"method": "r²SCAN", "program": "dft", "energy_above_hull_meV_per_atom": 42}, "notes_on_the_results": {"notes": ["By their coarse meshes of k-points, the list's energies can be several meV off.", "Spins are opposed in 2/3 of the Ti–Ti pairs at 4.47 Å and in 2/3 at 6.32 Å. The spins form alternating (110) layers, 3.2 Å apart. The pairs that N bridges at over 140° are Ti–N–Ti at 4.47 Å (180°), 2/3 opposed. Only some starts reach its moments, and DFT often gives such a metal moments that the real one lacks, so this one's may not be real.", "This is the lowest state found from six collinear starts. The list's distances and energies, per Ti, are from rougher runs with fewer k-points, on the structure relaxed from parallel spins. With the full k-points, this state lies 13.4 meV per Ti below the state without moments. Relaxing the crystal in its magnetic order failed or led to another order, so its structure is not its own minimum."]}}